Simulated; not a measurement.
{"material": "amorphous Hf₃₆Si₂₆Nb₂₃Y₁₅ oxide", "nominal_atomic_percent": {"Hf": 11.84, "Nb": 7.57, "O": 67.11, "Si": 8.55, "Y": 4.93}, "how_its_cells_were_made": "The learned potential PET-MAD-S 1.6 cooled 6 melts of about 99 atoms (starting temperature 4200 to 4500 K) at 93 to 99 K/ps, with its pressure corrected to DFT's, to 45% of their starting temperature, and then to 300 K in a few ps. VASP, in r²SCAN+rVV10 without spin, then relaxed each glass's atoms and volume at 0 K. Springs kept the hot anions from pairing. So fast a quench leaves more disorder than a real glass has, and the composition may really crystallise or unmix.", "cell": "Number 5 of 6. One cell's values scatter about the glass's.", "atoms_in_the_cell": {"Hf": 12, "Nb": 7, "O": 67, "Si": 9, "Y": 5}, "structure": {"method": "A learned potential's quench, last relaxed in r²SCAN+rVV10 by our DFT code.", "cubic_cell_side_angstrom": 10.778, "positions_angstrom": {"Hf": [[3.14, 10.58, 0.27], [3.44, 4.86, 1.94], [0.0, 10.44, 5.67], [5.91, 8.41, 7.3], [10.73, 6.84, 4.77], [2.64, 4.31, 4.96], [7.63, 2.81, 7.61], [7.1, 5.84, 9.78], [6.47, 2.95, 4.36], [2.38, 1.59, 7.12], [1.53, 7.8, 0.82], [9.22, 8.7, 0.37]], "Nb": [[5.18, 3.01, 0.14], [9.68, 7.64, 8.0], [4.49, 4.83, 7.57], [2.35, 8.98, 8.14], [8.72, 2.37, 0.57], [3.77, 1.78, 3.49], [8.7, 4.64, 2.63]], "O": [[3.85, 8.39, 7.29], [9.59, 0.83, 0.99], [7.97, 10.02, 4.24], [4.52, 3.5, 4.32], [6.05, 7.24, 5.67], [6.32, 10.02, 6.28], [2.87, 5.76, 3.57], [2.26, 3.32, 3.05], [1.63, 2.89, 8.68], [2.71, 8.69, 10.12], [6.39, 3.86, 6.35], [6.84, 2.16, 0.2], [1.22, 1.75, 0.23], [7.56, 4.73, 4.18], [5.72, 4.79, 0.03], [0.94, 7.78, 3.11], [10.35, 1.64, 4.61], [0.28, 9.47, 0.31], [1.5, 5.92, 5.66], [3.36, 3.39, 6.77], [6.12, 7.56, 0.42], [0.69, 4.36, 10.61], [7.34, 1.6, 5.58], [4.47, 1.23, 10.07], [4.1, 5.59, 5.92], [1.74, 10.19, 6.73], [3.1, 5.43, 8.52], [2.11, 0.07, 9.1], [9.88, 6.14, 6.59], [0.99, 3.45, 5.97], [8.96, 10.68, 6.52], [8.48, 7.33, 9.8], [1.12, 7.61, 8.04], [7.65, 2.99, 2.51], [5.19, 3.14, 8.71], [10.15, 5.23, 3.63], [9.24, 3.3, 6.54], [3.15, 3.58, 0.09], [5.48, 1.21, 3.71], [5.07, 6.09, 2.44], [2.61, 6.19, 0.83], [10.54, 8.51, 5.96], [6.71, 1.16, 8.33], [0.22, 1.32, 7.06], [9.93, 9.3, 8.81], [5.77, 9.13, 9.15], [7.57, 9.78, 0.17], [10.28, 5.88, 9.01], [0.82, 10.33, 3.73], [10.5, 6.76, 0.66], [7.68, 6.1, 1.8], [4.16, 0.84, 7.5], [7.81, 4.58, 8.48], [3.05, 8.91, 4.39], [8.84, 4.65, 0.22], [4.74, 3.06, 1.92], [7.96, 7.8, 7.36], [8.62, 7.34, 4.49], [2.89, 0.9, 2.04], [8.96, 8.63, 2.29], [2.7, 1.48, 5.02], [2.49, 9.25, 1.85], [4.91, 9.89, 0.75], [9.99, 3.23, 1.9], [9.16, 2.23, 9.51], [6.48, 8.12, 3.05], [5.83, 6.23, 8.23]], "Si": [[8.02, 8.53, 3.59], [6.32, 6.94, 1.93], [5.16, 1.44, 8.57], [7.6, 10.75, 5.67], [10.25, 5.4, 10.55], [1.87, 9.12, 3.37], [10.48, 2.49, 5.97], [1.71, 3.13, 10.28], [6.1, 9.2, 10.7]], "Y": [[4.36, 7.23, 4.39], [0.6, 1.6, 2.52], [7.66, 5.85, 6.09], [10.7, 0.52, 9.53], [1.06, 5.14, 7.65]]}}, "density": {"method": "The volume that VASP's r²SCAN+rVV10 gave after the learned potential's quench.", "known_error": "It was 4% from the measured density (root mean square) in 45 oxide glasses and dense films.", "g_per_cm3": 6.05}, "thermal_conductivity": {"method": "Calculated by the harmonic theory of Allen and Feldman, in r²SCAN+rVV10 without spin, by our plane-wave PAW DFT code. That relaxed the cell's atoms again at its volume, to 0.003 eV/Å, and found its force constants by perturbation theory, at 500 eV and Γ. They were interpolated to 4×4×4 wavevectors, with the long-ranged forces of the Born charges. A mode's diffusivity sums its couplings to the others by the heat flux, and we gave that sum's delta function a Gaussian's standard deviation of 1.2 meV, which is four spacings of the lower half of the modes. The modes have Bose–Einstein statistics, and the structure is frozen at every temperature. Anharmonicity, the long free paths of sound waves, any electrons' heat and a film's interfaces are left out.", "known_error": "It usually reads low, and it failed its check on films. For about 55 bulk oxide glasses at room temperature, it gave a median 0.8 of the measured value, and 0.65 to 1.1 for eight in ten. About a quarter of those were measured as diffusivities, which we multiplied by our own heat capacities. For 19 oxide and nitride films the median was 0.8 too, but that range was 0.5 to 1.6, and it predicted the changes between one laboratory's films no better than assuming none. In–Zn and In–Ga–Zn oxides read 0.45 to 0.75, and no oxide of Hf or Zr could be checked. Other temperatures are nearly unchecked, and the cold values can be much lower still, as Si₃N₄'s was at 100 K.", "at_300_k_w_per_m_k": 0.735, "along_x_y_and_z_at_300_k_w_per_m_k": [0.747, 0.733, 0.724], "by_temperature_w_per_m_k": {"100 K": 0.362, "150 K": 0.502, "200 K": 0.604, "250 K": 0.679, "300 K": 0.735, "400 K": 0.807, "500 K": 0.85, "600 K": 0.876}}, "dielectric_response": {"method": "Perturbation theory in r²SCAN+rVV10 by our DFT code, on a shifted 2×2×2 mesh, with the ions' part from the harmonic modes at Γ. One soft mode can dominate that part in a cell.", "known_error": "These weren't themselves checked against measurements. In 356 oxide cells both constants were a median 2% above those of a method in VASP, whose static constant erred by about 25% against measured oxides. That one was 1.6 to 1.8 times too high for five of nine films with much La or Zr, and only 0.4 to 0.6 of the four highest measured constants, those of Nb₂O₅, SrTa₂O₆, LaLuO₃ and a bismuth borate.", "electronic_dielectric_constant": 3.91, "static_dielectric_constant": 16.2, "mean_born_charges_e": {"Hf": 5.02, "Nb": 5.43, "O": -2.24, "Si": 3.56, "Y": 3.95}}, "run_times": ["r²SCAN+rVV10 relaxation, perturbation theory with a field and Allen–Feldman sums in our DFT code (100 atoms): 476 s on 16 vCPUs (AMD EPYC)."]}